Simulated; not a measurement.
{"formula": "Y2MgPt2", "space_group": "P4/mbm", "property": "electric field gradients and quadrupole couplings", "method": {"name": "r²SCAN", "program": "dft", "known_error": "These runs use's own PAW data, which differ from the ground state's."}, "notes": ["The gradients are for atoms at rest. Vzz is the tensor's principal value of largest size. A coupling is the size of eQVzz/h, for the isotope's tabulated quadrupole moment Q (Stone, IAEA, INDC(NDS)-0833, 2021).", "Spin–orbit coupling is left out, which can move the gradients at and beside Pt. In our tests it moved some heavy elements' by next to nothing, and Bi's in Bi₂Se₃ by over half.", "We haven't compared a gradient at Pt with measurement, so the known error doesn't cover it."], "caution": "Some of these results are doubtful; see the notes after them.", "structure": {"cell": {"a": 7.606, "c": 3.812}, "sites": [["Y", "4g", 0.1648, 0.6648, 0], ["Mg", "2b", 0, 0, 0.5], ["Pt", "4h", 0.363, 0.863, 0.5]], "relaxed_in": "r²SCAN", "starting_structure": "a calculated one from the Open Quantum Materials Database"}, "values": {"sites": {"Y": {"Vzz_1e21_V_per_m2": 4.98, "asymmetry": 0.57}, "Mg": {"Vzz_1e21_V_per_m2": 1.51, "asymmetry": 0.0, "isotope": "25Mg", "quadrupole_coupling_size_MHz": 7.24, "highest_NQR_line_MHz": 2.17}, "Pt": {"Vzz_1e21_V_per_m2": 15.7, "asymmetry": 0.25, "Vzz_axis": "along c"}}}, "ground_state": {"method": "r²SCAN", "program": "dft", "energy_above_hull_meV_per_atom": 42, "magnetic_order": "none"}, "notes_on_the_results": {"notes": ["By Löwdin's projections in the DFT code, Pt's d orbitals hold 9.15 electrons, and dxy + dx²−y² − (dxz + dyz)/2 − dz² is +0.03, with z along the axis of Vzz. These counts move charge from anions to cations, so they compare only between sites with like neighbours, and to about 0.03 electron. A positive imbalance makes Vzz more positive, but uneven p orbitals, which aren't counted, often outweigh it.", "The gradient at Pt is what is left of large parts that cancel.", "At Y and Mg, a coarser mesh of k-points may change the gradient by up to a quarter, or by 0.04 × 10²¹ V/m² where it is small."]}, "run_times": {"this_property": ["r²SCAN single point with electric field gradients (10 atoms, 1,782 k-points): 83 s on 4 vCPUs (Intel Xeon).", "r²SCAN single point with electric field gradients on a coarser k-mesh as a check (10 atoms, 882 k-points): 2.4 min on 4 vCPUs (Intel Xeon).", "r²SCAN single point (10 atoms, 400 k-points): 24 s on 4 vCPUs (AMD EPYC).", "Together these used 17 vCPU-minutes."]}}